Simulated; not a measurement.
{"formula": "Sr2SnS3F2", "space_group": "Pnma", "property": "relaxed structure and ground state", "method": {"name": "HSEsol", "program": "dft", "in_general": "The crystal is relaxed with density functional theory in a plane-wave PAW code, using HSEsol, a hybrid of PBEsol with a quarter of exact exchange at short range, with spin. DFT starts from a learned potential's guess (PET-MAD or PET-OMat) where that lies near the starting structure, and from the starting structure too where the guess goes far. A few collinear magnetic orders are tried wherever a moment survives, and the relaxation keeps the starting symmetry unless such an order lowers it. All this is at 0 K, for perfectly ordered crystals, without zero-point energy, spin–orbit coupling, a Hubbard U or long-range dispersion forces. Here r²SCAN relaxes each crystal first and searches its magnetic orders. HSEsol then relaxes it again on a coarser k-mesh, and its energy is corrected to the usual mesh by the change that r²SCAN shows between the two. In HSE06, where we tested it, that leaves an error of about 2 meV per atom in an insulator, and up to 20 in a metal. Where both functionals give a crystal no moments and a gap of over 0.15 eV, and r²SCAN shows that the coarser mesh displaces its structure, that is corrected in the same way.", "caveats": ["HSEsol keeps HSE06's screening length, which HSE06's authors chose partly by its agreement with 13 solids' measured band gaps, and this crystal may have been among them."]}, "values": {"volume_Å3_per_atom": 20.31, "density_g_per_cm3": 4.38, "formation_energy_eV_per_atom": -2.344, "band_gap_eV": 3.21, "least_direct_gap_eV": 3.21, "magnetic_order": "none"}, "structure": {"cell": {"a": 5.888, "b": 18.748, "c": 5.888}, "sites": [["Sr", "8d", 0.2467, 0.0731, -0.0028], ["Sn", "4c", 0.346, 0.25, 0.5729], ["S", "4c", 0.2554, 0.25, -0.021], ["S", "8d", 0.2574, 0.6329, -0.0136], ["F", "8d", 0.0009, 0.4996, 0.2526]], "relaxed_in": "HSEsol", "starting_structure": "a measured one from the Crystallography Open Database", "before_relaxation": {"space_group": "Pnma", "cell": {"a": 5.936, "b": 18.842, "c": 5.949}, "sites": [["Sr", "8d", 0.247, 0.0736, 0.002], ["Sn", "4c", 0.335, 0.25, 0.553], ["S", "4c", 0.245, 0.25, 0.001], ["S", "8d", 0.246, 0.6338, 0.006], ["F", "8d", 0.027, 0.503, 0.232]]}}, "measured": ["Measured at an unlisted temperature: a = 5.936 Å, b = 18.842 Å and c = 5.949 Å (Inorganic Chemistry 45, 917, 2006; COD 4343867). The relaxed volume is 2.3% smaller. In the measured cell, the relaxed fractional coordinates put every atom within 0.21 Å of its measured place."], "notes_on_the_results": {"notes": ["Relaxed Sr₂SnS₃F₂: space group Pnma, 32 atoms in the primitive cell, 20.31 Å³ per atom, 4.38 g/cm³", "Neighbours: Sr has 4 F (3 at 2.49 and 1 at 2.50 Å) and 5 S at 3.09 to 3.32 Å [1 more S at 3.86 Å]. Sn has 4 S (2 at 2.34, 1 at 2.43 and 1 at 2.45 Å) [SnS₄, with angles of 99, 103, 110 and 140°]. S1 has 2 Sn at 2.43 and 2.45 Å (95° apart) and 2 Sr at 3.32 Å. S2 has 1 Sn at 2.34 Å and 4 Sr at 3.09 to 3.21 Å. F has 4 Sr (3 at 2.49 and 1 at 2.50 Å). The shortest Sn–Sn distance is 3.61 Å and Sr–Sr 3.99 Å.", "DFT ends in this structure both from the starting structure and from a learned potential's guess. Those two relaxations were in r²SCAN, from whose result HSEsol went on.", "Formation energy: −2.344 eV per atom, from fcc Sr (space group Fm-3m, ferromagnetic in the lowest state that our search found in HSEsol, unlike the real metal), grey Sn (space group Fd-3m), orthorhombic S₈ (space group Fddd) and F₂ molecules.", "Magnetism: no moments.", "r²SCAN had relaxed the crystal to 21.06 Å³ per atom.", "Band gap (HSEsol): 3.21 eV, direct, at Γ. On this structure r²SCAN's gap is 2.62 eV, and direct."]}, "run_times": {"this_calculation": ["The learned potential PET-MAD, first guess at the structure, which DFT may not use (32 atoms): 13 s on 4 vCPUs (Intel Xeon).", "r²SCAN single point, 3 runs (32 atoms): from 15 s (12 k-points) to 34 s (16 k-points, spin-polarised) on 4 vCPUs (AMD EPYC), summing to 71 s.", "r²SCAN single point, 2 runs (32 atoms, 80 k-points): 18 s each on 16 vCPUs (AMD EPYC).", "r²SCAN relaxation, 2 runs (32 atoms, 5 steps): 10 s (12 k-points) and 13 s (16 k-points) on 16 vCPUs (AMD EPYC).", "HSEsol relaxation (32 atoms, 12 k-points, 7 steps): 18 min on 32 vCPUs (AMD EPYC).", "r²SCAN single point with band energies (32 atoms, 16 k-points, bands at 48 k-points): 47 s on 16 vCPUs (Intel Xeon).", "r²SCAN single point with band energies (32 atoms, 16 k-points, bands at 4 k-points): 20 s on 4 vCPUs (AMD EPYC).", "HSEsol single point with band energies (32 atoms, 18 k-points, bands at 1 k-point): 2.1 min on 32 vCPUs (AMD EPYC).", "Together these used 12 vCPU-hours."]}}